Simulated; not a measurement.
{"formula": "AlN", "space_group": "Fm-3m", "property": "electronic permittivity and Born charges", "method": {"name": "HSE06 perturbation theory, with the ions held, on the structure from r²SCAN", "program": "dft", "known_error": "In our tests of HSE06 on 19 crystals without moments, the electronic permittivity was typically 2% from the measured one, and at worst 35% too low."}, "notes": ["The indices and the reflectance, at normal incidence, hold well below the gap and above the vibrations, and the polarisability is by Clausius and Mossotti's relation.", "The structure's stability wasn't tested in HSE06.", "The remaining notes are on the crystal's structure and ground state.", "A real form can lie above another if it is made at high pressure or temperature. DFT can also misrank two forms, as r²SCAN puts rutile above anatase, and hcp Co above bcc.", "The gap in r²SCAN is typically 20 to 30% too narrow, by our tests."], "caution": "The crystal's structure or ground state is in some doubt; see the notes after the results.", "values": {"electronic_permittivity": 4.76, "refractive_index": 2.18, "principal_refractive_indices": [2.181, 2.181, 2.181], "birefringence": 0.0, "reflectance_below_the_gap": 0.138, "electronic_polarisability_Å3_per_formula_unit": 2.18, "electronic_permittivity_tensor": [[4.76, 0, 0], [0, 4.76, 0], [0, 0, 4.76]], "born_charges_e": [{"site": "Al", "mean": 2.98}, {"site": "N", "mean": -2.98}]}, "measured": ["Measured on AlN (P63mc): electronic permittivity 4.6.", "Measured on AlN (P63mc): refractive index 2.11 (at 1550 nm, 300 K).", "Measured on AlN (P63mc): refractive index 2.2.", "Measured on AlN (P63mc): refractive index 2.15 (at 413.3 nm)."], "structure": {"cell": {"a": 4.038}, "sites": [["Al", "4a", 0, 0, 0], ["N", "4b", 0.5, 0.5, 0.5]], "relaxed_in": "r²SCAN", "starting_structure": "a calculated one from the Materials Project"}, "ground_state": {"method": "r²SCAN", "program": "dft", "energy_above_hull_meV_per_atom": 169, "magnetic_order": "none"}, "notes_on_the_results": {"notes": ["The remaining notes are on the crystal's structure and ground state.", "The crystal lies 169 meV per atom above another structure of this formula, a measured one (COD 9008860) in space group P6_3mc."]}, "run_times": {"this_property": ["HSE06 single point (2 atoms, 5×5×5 k-mesh): 3 s on 16 vCPUs (AMD EPYC).", "HSE06 DFPT permittivity and Born charges with their ground state (2 atoms, 5×5×5 k-mesh, 6×6×6 k-mesh for the field's response in a reduced basis, 10×10×10 k-mesh for the sum of the electric susceptibility, 5×5×5 k-mesh for the exact exchange in that response): 15 s on 16 vCPUs (AMD EPYC).", "Together these used 4.8 vCPU-minutes."]}}